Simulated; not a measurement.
{"formula": "KCdP3O9", "space_group": "P-6c2", "property": "refractive index and optical absorption", "method": {"name": "r²SCAN by independent particles, moved to HSE06's gap, without excitons, local fields, phonons or spin–orbit coupling", "program": "dft", "known_error": "In our tests on 54 crystals with direct gaps over 1.2 eV, it missed the refractive index measured below the gap by 3% on average, while Abbe numbers were about a quarter too high, and absorption near the edge was often only half the measured."}, "notes": ["The onsets share the error of HSE06's gap. In our tests on 19 crystals other than halides to which it gave over 6 eV, HSE06 missed the measured gap, mostly an edge of absorption, by 0.65 eV on average, and was usually too narrow.", "The remaining notes are on the crystal's structure and ground state.", "The gap in r²SCAN is typically 20 to 30% too narrow, by our tests."], "values": {"refractive_index_at_long_wavelengths": 1.56, "electronic_permittivity": 2.42, "refractive_index_at_589_nm": 1.57, "refractive_index_at_589_nm_by_polarisation": {"across c": 1.56, "along c": 1.58}, "birefringence_at_long_wavelengths": 0.022, "birefringence_at_589_nm": 0.023, "abbe_number": 77, "onset_of_direct_absorption_at_1_per_μm_eV": 7.34, "onset_above_band_gap_eV": 1.07, "onset_of_direct_absorption_at_10_per_μm_eV": 8.15, "direct_absorption_at_589_nm_per_μm": 0, "efficiency_of_an_ideal_solar_cell_0.5_μm_thick_by_direct_absorption_percent": 0.0}, "structure": {"cell": {"a": 6.789, "c": 10.194}, "sites": [["K", "2a", 0, 0, 0], ["Cd", "2c", "1/3", "2/3", 0], ["P", "6k", 0.4367, 0.062, 0.25], ["O", "6k", 0.4382, 0.299, 0.25], ["O", "12l", 0.0556, 0.3864, 0.1245]], "relaxed_in": "r²SCAN", "starting_structure": "a calculated one from the Materials Project"}, "ground_state": {"method": "r²SCAN", "program": "dft", "energy_above_hull_meV_per_atom": 0, "magnetic_order": "none"}, "notes_on_the_results": {"notes": ["Every transition is moved up by 1.20 eV, which makes the least direct gap 6.37 eV, as in HSE06. The band gap in HSE06 is 6.27 eV, and without phonons nothing is absorbed between the two.", "The transition across r²SCAN's least direct gap, at Γ, is forbidden or nearly so: its Kane energy 2|p|²/m is under 0.01 eV. The first transition at that point whose mean Kane energy is 1 eV or more lies 1.50 eV higher.", "Direct absorption that is under 1 per μm, but can still matter in a thick piece, begins at the least direct gap of 6.37 eV.", "Some polarisation reaches 1 per μm at 6.68 eV, and at 7.66 eV all of them do, a spread of 0.98 eV. By axis, it is first reached at 7.66 eV across c and 6.68 eV along c.", "Up to 13 eV, the mean ε₂, smoothed by 0.1 eV, has peaks of 2.8 at 11.6 eV and 2.7 at 12.6 eV."]}, "run_times": {"this_property": ["HSE06 single point with band energies (28 atoms, 18 k-points, bands at 2 k-points): 52 s on 16 vCPUs (Intel Xeon).", "r²SCAN single point with independent-particle optics (28 atoms, 48 k-points, 184 bands, k·p interpolation between the k-points): 1.9 min on 4 vCPUs (Intel Xeon).", "r²SCAN single point with independent-particle optics (28 atoms, 48 k-points, 1 k-point for the optics, 54 empty bands): 59 s on 4 vCPUs (Intel Xeon).", "Together these used 26 vCPU-minutes."]}}